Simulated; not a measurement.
{"formula": "CaAuZn2Sn", "space_group": "I4mm", "property": "plasma frequency and Fermi velocity", "method": {"name": "r²SCAN", "program": "The DFT code and BoltzTraP2 26.3.1", "known_error": "In our tests on 28 metals, its plasma frequencies missed the measured ones by 13% in the median and were mostly too high, most of all in the magnets Fe and FeSn, at 1.7 and 2.6 times the measured."}, "notes": ["BoltzTraP2 interpolated the bands from 180 irreducible k-points. The sums over the Fermi surface are at 300 K, without spin–orbit coupling. The plasma frequency is Drude's, unscreened. All electrons are taken to have one mean free path λ, which isn't calculated. Correlations that make electrons heavier are left out.", "The remaining notes are on the crystal's structure and ground state.", "r²SCAN puts grey tin, the reference for Sn, about 0.1 eV per atom too far below white tin, the metal (against the real difference in Mehl et al., arXiv:2010.07168). So a metal's formation energy can be about 0.1 eV too high for each Sn atom, as our fit to measured intermetallics also finds, with a wide scatter. That changes its energy above the hull only where elemental Sn is a competing phase."], "values": {"plasma_frequency_eV": 5.82, "rms_fermi_velocity_1e5_m_per_s": 8.54, "resistivity_times_mean_free_path_1e-16_ohm_m2": 13.0, "lowest_plasma_frequency_eV": 5.43, "highest_plasma_frequency_eV": 6.54, "resistivity_times_mean_free_path_along_best_axis_1e-16_ohm_m2": 12.0, "resistivity_times_mean_free_path_along_worst_axis_1e-16_ohm_m2": 13.6}, "structure": {"cell": {"a": 4.303, "c": 11.588}, "sites": [["Ca", "2a", 0, 0, 0], ["Au", "2a", 0, 0, 0.3936], ["Zn", "4b", 0, 0.5, 0.2666], ["Sn", "2a", 0, 0, 0.6259]], "relaxed_in": "r²SCAN", "starting_structure": "a guess, made by putting other elements into a known structure and scaling its cell"}, "ground_state": {"method": "r²SCAN", "program": "dft", "energy_above_hull_meV_per_atom": 59, "magnetic_order": "none"}, "notes_on_the_results": {"notes": ["The plasma frequency is 5.43 eV in the ab plane and 6.54 along c, with a root mean square of 5.82. On their own k-mesh, these sums have 0.38 states per eV and atom at the Fermi level.", "The resistivity times λ is 13.6 × 10⁻¹⁶ Ω m² in the ab plane and 12.0 along c, with a harmonic mean of 13.0."]}, "run_times": {"this_property": ["r²SCAN single point with band energies, 3 runs (5 atoms, 400 k-points): from 10 s (bands at 87 k-points) to 20 s (bands at 320 k-points) on 4 vCPUs (AMD EPYC), summing to 43 s.", "BoltzTraP2, band interpolation and Boltzmann transport, 2 runs (5 atoms, 4 bands): 11 s (87 irreducible k-points) and 14 s (180 irreducible k-points) on 4 vCPUs (AMD EPYC).", "Together these used 4.5 vCPU-minutes."]}}